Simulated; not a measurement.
{"formula": "MgFe2O4", "space_group": "Imma", "property": "magnetic order and moments", "units": {"net spin moment": "μB per formula unit", "spin moment of Fe": "μB"}, "notes": ["An atom's calculated moment is the spin within a sphere whose radius is about 0.4 of its shortest bond. That isn't what is measured: in an ionic crystal it leaves out part of the ion's spin, a tenth in one test. So no difference from a measured moment is worked out.", "A ground state's magnetic order is among collinear orders.", "A ground state's net spin moment is of the spins alone.", "A ground state's spin moment of Fe is of the spin within an atomic sphere.", "A hybrid's magnetic order is among a few collinear orders from r²SCAN's search.", "The starting structure is a guess, made by putting its elements into the structure of NiFe2O4 from the Materials Project, with 14 atoms in the primitive cell.", "The real crystal is a cubic spinel that is mostly inverse, with Mg and Fe mixed on the octahedral sites. This is an ordered model of the wholly inverse one, in Imma, whose a and b axes lie at 45° to the cube's.", "The ground states with a U are in r²SCAN+U (U = 2.5 eV on Fe) and PBE+U (U = 3.5 eV on Fe).", "Each ground state has the lowest of a few collinear magnetic orders, which needn't be the real crystal's.", "A method without structure_from relaxed the crystal itself. Its time sums all of its runs on this crystal, with any search of magnetic orders. A method with structure_from starts from that ground state, whose runs its time leaves out, and so does one with relaxed_again_from, which then relaxes the crystal by its own method. Runs on elements and free atoms, which many crystals share, are mostly left out too. Machines differ, so like runs' times can differ severalfold. K-points are counted before symmetry."], "notes_on_several_methods": [{"methods": ["LDA", "AM05", "BLYP", "PBE", "PBEsol", "revPBE", "RPBE", "BEEF-vdW", "optB86b-vdW", "optB88-vdW", "PBE+D3", "rev-vdW-DF2", "revPBE+D3", "rVV10", "vdW-DF-cx", "vdW-DF2", "vdW-DF3-opt2"], "note": "The ground state's runs didn't search the filling of the open d or f shell, so a state of lower energy, perhaps with a gap, may have been missed."}], "caution": "Some of these results are doubtful; see the notes after them.", "calculated": {"the local density approximation": [{"method": "LDA", "program": "our DFT code", "values": {"magnetic order": "ferrimagnetic", "net spin moment": 0.58, "spin moment of Fe": 3.01}, "vCPU_hours": 2.0, "longest_run": "Our DFT code, LDA relaxation (14 atoms, 300 k-points, spin-polarised, 14 steps): 40 s on 16 vCPUs (Intel Xeon)"}], "GGAs": [{"method": "AM05", "program": "VASP 6.6.1", "values": {"magnetic order": "ferrimagnetic", "net spin moment": 0.23, "spin moment of Fe": 3.23}}, {"method": "BLYP", "program": "our DFT code", "values": {"magnetic order": "ferrimagnetic", "net spin moment": 0.07, "spin moment of Fe": 3.45}, "vCPU_hours": 3.2, "longest_run": "Our DFT code, BLYP single point with band energies (14 atoms, 576 k-points, bands at 379 k-points, spin-polarised): 1.8 min on 16 vCPUs (Intel Xeon)"}, {"method": "PBE", "program": "VASP 6.6.1", "qualified_as": {"magnetic order": "undecided"}, "values": {"magnetic order": "ferrimagnetic", "net spin moment": 0.05, "spin moment of Fe": 3.46}}, {"method": "PBE", "program": "our DFT code", "values": {"magnetic order": "ferrimagnetic", "net spin moment": 0.05, "spin moment of Fe": 3.46}, "vCPU_hours": 2.5, "longest_run": "Our DFT code, PBE relaxation (28 atoms, 150 k-points, spin-polarised, 7 steps): 71 s on 16 vCPUs (Intel Xeon)"}, {"method": "PBEsol", "program": "our DFT code", "values": {"magnetic order": "ferrimagnetic", "net spin moment": 0.22, "spin moment of Fe": 3.23}, "vCPU_hours": 3.0, "longest_run": "Our DFT code, PBEsol single point with band energies (14 atoms, 600 k-points, bands at 244 k-points, spin-polarised): 98 s on 16 vCPUs (Intel Xeon)"}, {"method": "PBEsol", "program": "VASP 6.6.1", "values": {"magnetic order": "ferrimagnetic", "net spin moment": 0.25, "spin moment of Fe": 3.22}}, {"method": "revPBE", "program": "our DFT code", "values": {"magnetic order": "ferrimagnetic", "net spin moment": 0.01, "spin moment of Fe": 3.55}, "vCPU_hours": 2.6, "longest_run": "Our DFT code, revPBE relaxation (28 atoms, 160 k-points, spin-polarised, 8 steps): 78 s on 16 vCPUs (Intel Xeon)"}, {"method": "RPBE", "program": "our DFT code", "values": {"magnetic order": "ferrimagnetic", "net spin moment": 0.0, "spin moment of Fe": 3.57}, "vCPU_hours": 1.5, "longest_run": "Our DFT code, RPBE relaxation (14 atoms, 300 k-points, spin-polarised, 8 steps): 80 s on 16 vCPUs (Intel Xeon)"}], "GGAs with dispersion forces": [{"method": "BEEF-vdW", "program": "VASP 6.6.1", "values": {"magnetic order": "ferrimagnetic", "net spin moment": 0.0, "spin moment of Fe": 3.6}}, {"method": "optB86b-vdW", "program": "VASP 6.6.1", "values": {"magnetic order": "ferrimagnetic", "net spin moment": 0.09, "spin moment of Fe": 3.4}}, {"method": "optB88-vdW", "program": "VASP 6.6.1", "values": {"magnetic order": "ferrimagnetic", "net spin moment": 0.09, "spin moment of Fe": 3.4}}, {"method": "PBE+D3", "program": "our DFT code", "caution": "Some of these results are doubtful; see the notes after them.", "values": {"magnetic order": "ferrimagnetic", "net spin moment": 0.08, "spin moment of Fe": 3.41}, "vCPU_hours": 2.1, "longest_run": "Our DFT code, PBE+D3 single point with band energies (14 atoms, 576 k-points, bands at 383 k-points, spin-polarised): 39 s on 16 vCPUs (AMD EPYC)"}, {"method": "rev-vdW-DF2", "program": "VASP 6.6.1", "values": {"magnetic order": "ferrimagnetic", "net spin moment": 0.12, "spin moment of Fe": 3.37}}, {"method": "revPBE+D3", "program": "our DFT code", "caution": "Some of these results are doubtful; see the notes after them.", "values": {"magnetic order": "ferrimagnetic", "net spin moment": 0.03, "spin moment of Fe": 3.48}, "vCPU_hours": 2.6, "longest_run": "Our DFT code, revPBE+D3 relaxation (28 atoms, 160 k-points, spin-polarised, 8 steps): 67 s on 16 vCPUs (Intel Xeon)"}, {"method": "rVV10", "program": "VASP 6.6.1", "values": {"magnetic order": "ferrimagnetic", "net spin moment": 0.15, "spin moment of Fe": 3.35}}, {"method": "vdW-DF-cx", "program": "VASP 6.6.1", "values": {"magnetic order": "ferrimagnetic", "net spin moment": 0.1, "spin moment of Fe": 3.38}}, {"method": "vdW-DF2", "program": "VASP 6.6.1", "values": {"magnetic order": "ferrimagnetic", "net spin moment": 0.07, "spin moment of Fe": 3.46}}, {"method": "vdW-DF3-opt2", "program": "VASP 6.6.1", "values": {"magnetic order": "ferrimagnetic", "net spin moment": 0.14, "spin moment of Fe": 3.34}}], "meta-GGAs": [{"method": "LAK", "program": "VASP 6.6.1", "values": {"magnetic order": "ferrimagnetic", "net spin moment": 0.0, "spin moment of Fe": 3.9}}, {"method": "r²SCAN", "program": "our DFT code", "values": {"magnetic order": "ferrimagnetic", "net spin moment": 0.0, "spin moment of Fe": 3.79}, "vCPU_hours": 0.76, "longest_run": "Our DFT code, r²SCAN relaxation (14 atoms, 5×5×5 k-mesh, spin-polarised, 5 steps): 19 s on 16 vCPUs (Intel Xeon)"}, {"method": "r²SCAN", "program": "VASP 6.6.1", "values": {"magnetic order": "ferrimagnetic", "net spin moment": 0.0, "spin moment of Fe": 3.79}}, {"method": "r²SCAN", "program": "ABINIT 10.8.3", "values": {"magnetic order": "ferrimagnetic", "net spin moment": 0.0, "spin moment of Fe": 3.78}}, {"method": "r²SCAN+D3", "program": "our DFT code", "caution": "Some of these results are doubtful; see the notes after them.", "values": {"magnetic order": "ferrimagnetic", "net spin moment": 0.0, "spin moment of Fe": 3.79}, "vCPU_hours": 0.76, "longest_run": "Our DFT code, r²SCAN+D3 single point (28 atoms, 64 k-points, spin-polarised, light settings): 29 s on 16 vCPUs (Intel Xeon)"}, {"method": "r²SCAN+D4", "program": "our DFT code", "values": {"magnetic order": "ferrimagnetic", "net spin moment": 0.0, "spin moment of Fe": 3.79}, "vCPU_hours": 0.93, "longest_run": "Our DFT code, r²SCAN+D4 relaxation (14 atoms, 5×5×5 k-mesh, spin-polarised, 6 steps): 44 s on 16 vCPUs (Intel Xeon)"}, {"method": "r²SCAN+rVV10", "program": "our DFT code", "values": {"magnetic order": "ferrimagnetic", "net spin moment": 0.0, "spin moment of Fe": 3.79}, "vCPU_hours": 0.92, "longest_run": "Our DFT code, r²SCAN+rVV10 relaxation (14 atoms, 5×5×5 k-mesh, spin-polarised, 7 steps): 31 s on 16 vCPUs (Intel Xeon)"}], "functionals with a Hubbard U": [{"method": "PBE+U", "program": "our DFT code", "values": {"magnetic order": "ferrimagnetic", "net spin moment": 0.0, "spin moment of Fe": 3.84}, "vCPU_hours": 0.49, "longest_run": "Our DFT code, PBE+U single point (28 atoms, 32 k-points, spin-polarised, light settings): 39 s on 16 vCPUs (Intel Xeon)"}, {"method": "r²SCAN+U", "program": "our DFT code", "values": {"magnetic order": "ferrimagnetic", "net spin moment": 0.0, "spin moment of Fe": 3.94}, "vCPU_hours": 0.88, "longest_run": "Our DFT code, r²SCAN+U single point (28 atoms, 32 k-points, spin-polarised, light settings): 46 s on 16 vCPUs (Intel Xeon)"}, {"method": "PBEsol with its own U and V", "program": "our DFT code", "structure_from": "r²SCAN+U", "calculation": "linear response for U and V", "magnetic_order_of_its_ground_state": "ferrimagnetic", "values": {"spin moment of Fe": 3.88}, "vCPU_hours": 1.2, "longest_run": "Our DFT code, PBEsol+U+V self-consistent Hubbard parameters by DFPT with ground states and bands (14 atoms, 2×2×2 k-mesh, 4-point q-mesh, spin-polarised): 4.7 min on 16 vCPUs (Intel Xeon)"}, {"method": "r²SCAN with its own U and V", "program": "our DFT code", "structure_from": "r²SCAN+U", "calculation": "linear response for U and V in r²SCAN", "magnetic_order_of_its_ground_state": "ferrimagnetic", "values": {"spin moment of Fe": 4.0}, "vCPU_hours": 11, "longest_run": "Our DFT code, r²SCAN+U+V self-consistent Hubbard parameters by finite-difference linear response in the cell and a supercell, with ground states and bands (112 atoms, 1 k-point, spin-polarised): 11 min on 60 vCPUs (AMD EPYC)"}], "hybrid functionals": [{"method": "B3LYP", "program": "our DFT code", "values": {"magnetic order": "ferrimagnetic", "net spin moment": 0.0, "spin moment of Fe": 3.92}, "vCPU_hours": 4.9, "longest_run": "Our DFT code, B3LYP relaxation (14 atoms, 4×4×4 k-mesh, spin-polarised, 5 steps): 4.6 min on 16 vCPUs (Intel Xeon)"}, {"method": "HSE06", "program": "our DFT code", "values": {"magnetic order": "ferrimagnetic", "net spin moment": 0.0, "spin moment of Fe": 3.98}, "vCPU_hours": 4.4, "longest_run": "Our DFT code, HSE06 relaxation (14 atoms, 4×4×4 k-mesh, spin-polarised, 5 steps): 4.4 min on 16 vCPUs (Intel Xeon)"}, {"method": "HSE06+D3", "program": "our DFT code", "caution": "Some of these results are doubtful; see the notes after them.", "values": {"magnetic order": "ferrimagnetic", "net spin moment": 0.0, "spin moment of Fe": 3.97}, "vCPU_hours": 2.8, "longest_run": "Our DFT code, HSE06+D3 single point (14 atoms, 4×4×4 k-mesh, spin-polarised): 97 s on 16 vCPUs (Intel Xeon)"}, {"method": "HSEsol", "program": "our DFT code", "values": {"magnetic order": "ferrimagnetic", "net spin moment": 0.0, "spin moment of Fe": 3.95}, "vCPU_hours": 12, "longest_run": "Our DFT code, HSEsol relaxation (14 atoms, 4×4×4 k-mesh, spin-polarised, 5 steps): 13 min on 16 vCPUs (Intel Xeon)"}, {"method": "PBE0", "program": "our DFT code", "values": {"magnetic order": "ferrimagnetic", "net spin moment": 0.0, "spin moment of Fe": 3.99}, "vCPU_hours": 2.9, "longest_run": "Our DFT code, PBE0 relaxation (14 atoms, 4×4×4 k-mesh, spin-polarised, 5 steps): 2.0 min on 16 vCPUs (Intel Xeon)"}, {"method": "r²SCAN0", "program": "our DFT code", "values": {"magnetic order": "ferrimagnetic", "net spin moment": 0.0, "spin moment of Fe": 4.07}, "vCPU_hours": 5.0, "longest_run": "Our DFT code, r²SCAN0 relaxation (14 atoms, 4×4×4 k-mesh, spin-polarised, 6 steps): 5.4 min on 16 vCPUs (Intel Xeon)"}, {"method": "r²SCANh", "program": "our DFT code", "values": {"magnetic order": "ferrimagnetic", "net spin moment": 0.0, "spin moment of Fe": 3.93}, "vCPU_hours": 3.6, "longest_run": "Our DFT code, r²SCANh relaxation (14 atoms, 4×4×4 k-mesh, spin-polarised, 5 steps): 4.4 min on 16 vCPUs (Intel Xeon)"}]}, "without_a_value": [{"methods": ["SCAN in VASP"], "why": "Our set-up doesn't run it."}, {"methods": ["r²SCAN-L in VASP"], "why": "Our set-up doesn't run it."}, {"methods": ["OFR2 in VASP"], "why": "Our set-up doesn't run it."}], "notes_on_the_results": {"notes_on_several_methods": [{"methods": ["PBE+D3", "revPBE+D3", "r²SCAN+D3", "HSE06+D3"], "note": "D3's coefficients change steeply with this crystal's size, which may have given it a false cell, energy, modulus or magnetic order."}]}}